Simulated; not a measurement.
{"reaction": "AlH3(C2H4) → AlH3 + C2H4", "what": "Loss of C2H4 from (ethylene)trihydridoaluminium as a neutral molecule, in the gas", "ligands": {"C2H4": "ethylene"}, "about": "Each species is calculated as one uncharged molecule in vacuum, in its lowest form found, whatever its form in a real solid, liquid or vapour. Molecules are chosen to fill series, and some have never been made.", "series": ["Loss of C2H4 from MH3(C2H4) as a neutral molecule, in the gas", "Loss of L from AlH3L as a neutral molecule, in the gas", "Loss of C2H4 from Al(C2H4)Z3 as a neutral molecule, in the gas"], "method": {"program": "The DFT code, in Gaussian basis sets, with all electrons and scalar relativity (X2C).", "structures": "Shapes, conformers and spins were searched with the learned potential OrbMol-v2. The lowest few of each spin were then relaxed in PBE0-D3(BJ), which also gave the harmonic vibrations. That used x2c-TZVPPall on C and H, and the energies' basis on other atoms.", "energies": "Single points on those structures, each with a search for lower electronic states, in x2c-TZVPPall (quadruple zeta from K on) with added diffuse functions, and with no counterpoise correction. Open shells are unrestricted, and so is a singlet where that lowers it. Each species has the spin that is lowest in ωB97M-V, which is the main method. ωB97M(2) is a double hybrid.", "CCSD(T)": "On restricted Hartree–Fock orbitals, in x2c-TZVPPall, plus MP2's change on going to x2c-QZVPPall with added diffuse functions. Hf to Hg instead have cc-pwCVTZ-PP and cc-pwCVQZ-PP, with core potentials. The valence is correlated, with any shells just under it, and the rest is frozen. It isn't extrapolated to a complete basis.", "thermal_terms": "An ideal gas at 1 bar, of rigid rotors with PBE0-D3(BJ)'s unscaled harmonic vibrations. The entropy of modes under about 100 cm⁻¹ is damped by Grimme's formula. Only one conformer counts, so entropies and free energies of floppy molecules are rough. All the methods share these terms, and the spin–orbit shift.", "charges_and_bond_orders": "Intrinsic charges and spin populations come from the DFT code's own form of intrinsic atomic orbitals, and bond orders are Wiberg–Mayer indices in similar orbitals.", "spin_orbit_coupling": "Only degenerate radicals' first-order lowering is counted, from their PBE0 orbitals, or for a free atom from the DFT code's built-in PBE atom."}, "check_against_measurements": "On 25 measured binding enthalpies of neutral ligands (mostly CO on transition metals, and amines and ethers on group 13), ωB97M-V is off by a mean of 13 kJ/mol (12%), and misses the marks that were set beforehand. Its changes between like molecules are 52% off, and 23 of the 27 clear ones have the right sign. The other methods' mean errors are PBE0-D3(BJ) 14% (a miss), r²SCAN-D4 17% (a miss), ωB97M(2) 27% (a miss), CCSD(T) 9.9% on 18. CCSD(T)'s leaves out 2 cases with a free Cu atom or opposed spins, withheld by a rule made after this check showed that such values can be far off.", "check_of_the_search": "Of 139 random reactions that were searched again, with 2.5 times the effort and other random starts, 0 of 263 species and 2 of 32 saddles came out over 4 kJ/mol lower. The largest fall in a barrier was 41 kJ/mol (13%). The reaction enthalpies moved by a mean of 0.1 kJ/mol (0.04%). That leaves out 1 whose repeat hadn't ended.", "products_less_reactants": {"enthalpy_at_298_K_kJ_per_mol": {"ωB97M-V": 45.2, "PBE0-D3(BJ)": 52.1, "r²SCAN-D4": 53.0, "ωB97M(2)": 42.0, "CCSD(T)": 40.0}, "agreement": "The 5 values agree on its sign. They span 13 kJ/mol, or 29% of ωB97M-V's.", "its_parts_kJ_per_mol": {"ωB97M-V electronic energy": 52.2, "spin–orbit shift": 0.0, "PBE0-D3(BJ) zero-point energy": -9.8, "heating to 298 K": 2.8}, "PBE0-D3(BJ)_entropy_at_298_K_J_per_mol_K": 120, "ωB97M-V_Gibbs_energy_at_1_bar_kJ_per_mol": {"298 K": 9, "500 K": -15, "700 K": -38}, "D3(BJ)_dispersion's_part_of_PBE0's_value_kJ_per_mol": 6.9}, "the_broken_bond_in_PBE0-D3(BJ)": {"ligand": "C2H4", "binds": "by 2 of its 2 possible donor atoms", "distances_Å": {"Al–C": [2.501, 2.501]}, "sum_of_those_bonds'_orders": 0.36, "ligand's_intrinsic_charge_e": 0.15, "ligand's_Bader_charge_e": -0.01, "electronic_energy_to_part_the_unrelaxed_fragments_kJ_per_mol": 68, "their_relaxation_afterwards_kJ_per_mol": {"the rest": -8, "the ligand": -1}}, "ceilings_on_the_rate": {"method": "A rough ceiling, as no path was searched: the equilibrium constant, times the rate at which the two products would rejoin if every collision of hard spheres 5 Å across did so, and at most kT/h. A barrier to rejoining, a change of spin or the need to line up makes the real rate lower, perhaps by powers of ten. It's the forward rate alone, in the high-pressure limit, so a small molecule at a reactor's pressure can be far slower, and a surface far faster. The rates aren't checked against measurements, and an error of 10 kJ/mol changes one 8-fold at 300 °C. The methods share their entropies, whose error can be tenfold too, and isn't in the spread.", "200 °C": {"log10_of_the_rate_per_s": {"ωB97M-V": 11.3, "PBE0-D3(BJ)": 10.5, "r²SCAN-D4": 10.4, "ωB97M(2)": 11.6, "CCSD(T)": 11.9}, "spread_across_methods_in_powers_of_ten": 1.4, "in_ωB97M-V": {"set_by": "the products' parting", "ΔH_kJ_per_mol": 43, "log10_of_the_prefactor_of_exp(−ΔH/RT)_per_s": 16.1}}, "300 °C": {"log10_of_the_rate_per_s": {"ωB97M-V": 12.1, "PBE0-D3(BJ)": 11.5, "r²SCAN-D4": 11.4, "ωB97M(2)": 12.4, "CCSD(T)": 12.6}, "spread_across_methods_in_powers_of_ten": 1.2, "in_ωB97M-V": {"set_by": "the products' parting", "ΔH_kJ_per_mol": 42, "log10_of_the_prefactor_of_exp(−ΔH/RT)_per_s": 15.9}}, "400 °C": {"log10_of_the_rate_per_s": {"ωB97M-V": 12.6, "PBE0-D3(BJ)": 12.1, "r²SCAN-D4": 12.0, "ωB97M(2)": 12.9, "CCSD(T)": 13.0}, "spread_across_methods_in_powers_of_ten": 1.0, "in_ωB97M-V": {"set_by": "the products' parting", "ΔH_kJ_per_mol": 40, "log10_of_the_prefactor_of_exp(−ΔH/RT)_per_s": 15.8}}}, "species": [{"species": "AlH3(C2H4)", "name": "(ethylene)trihydridoaluminium", "formula": "C2H7Al", "spin": "singlet", "starts_relaxed": {"by the learned potential": 40, "by DFT, until clearly higher": 2}, "in_PBE0-D3(BJ)": {"bonds_to_the_centre": [{"ligand": "H", "count": 3, "distances_Å": {"Al–H": 1.591}, "bond_order": 0.93, "relaxed_force_constant_N_per_m": 203, "ligand's_intrinsic_charge_e": -0.24}, {"ligand": "C2H4", "count": 1, "binds": "by 2 of its 2 possible donor atoms", "distances_Å": {"Al–C": [2.501, 2.501]}, "sum_of_those_bonds'_orders": 0.36, "ligand's_intrinsic_charge_e": 0.15}], "angles_degrees": {"C2H4–Al–H": [96, 97], "H–Al–H": [118, 119]}, "centre's_charge_e": {"intrinsic": 0.55, "Bader": 2.23}, "dipole_moment_D": 2.86, "highest_filled_level_eV": -7.92, "orbital_gap_eV": 6.55, "zero_point_energy_kJ_per_mol": 192.1, "entropy_at_298_K_J_per_mol_K": 307, "strongest_harmonic_infrared_bands_[cm⁻¹,km/mol]": [[719, 490], [756, 300], [1016, 83], [1875, 388], [1889, 128]], "atoms_Å": "Al 0.000 0.000 0.000; H 1.513 0.415 -0.265; H -0.703 0.449 1.358; H -0.937 -0.347 -1.241; C 0.479 -2.084 1.297; C 0.361 -2.475 0.022; H -0.342 -2.176 1.996; H 1.414 -1.697 1.685; H 1.198 -2.417 -0.666; H -0.559 -2.898 -0.359"}}, {"species": "AlH3", "name": "aluminium trihydride", "formula": "H3Al", "spin": "singlet", "starts_relaxed": {"by the learned potential": 16, "by DFT, until clearly higher": 3}, "in_PBE0-D3(BJ)": {"bonds_to_the_centre": [{"ligand": "H", "count": 3, "distances_Å": {"Al–H": 1.584}, "bond_order": 0.93, "relaxed_force_constant_N_per_m": 212, "ligand's_intrinsic_charge_e": -0.23}], "angles_degrees": {"H–Al–H": [120]}, "centre's_charge_e": {"intrinsic": 0.7, "Bader": 2.22}, "dipole_moment_D": 0.0, "highest_filled_level_eV": -8.57, "orbital_gap_eV": 6.8, "zero_point_energy_kJ_per_mol": 48.1, "entropy_at_298_K_J_per_mol_K": 208, "strongest_harmonic_infrared_bands_[cm⁻¹,km/mol]": [[702, 324], [785, 414], [1927, 516]], "atoms_Å": "Al 0.000 0.000 0.000; H 0.311 0.949 -1.230; H 1.128 -0.303 1.071; H -1.438 -0.645 0.160"}}, {"species": "C2H4", "name": "ethylene", "formula": "C2H4", "smiles": "C=C", "spin": "singlet"}], "run_times": ["search over shapes, conformers and spins, with the learned potential OrbMol-v2, 3 runs (4 to 10 atoms): 11 to 63 s each on 4 vCPUs (AMD EPYC, Intel Xeon).", "PBE0-D3(BJ) relaxations and vibrations, in the DFT code, 3 runs (4 to 10 atoms): 10 to 66 s each on 4 vCPUs (AMD EPYC).", "single points in four functionals, with PBE0's charges and bond orders, in the DFT code, 3 runs (4 to 10 atoms): 12 to 52 s each on 4 vCPUs (AMD EPYC).", "CCSD(T) in a triple-zeta basis, and MP2 in a quadruple-zeta one, in the DFT code (10 atoms): 19 s on 8 vCPUs (AMD EPYC).", "CCSD(T) in a triple-zeta basis, and MP2 in a quadruple-zeta one, in the DFT code, 2 runs (4 to 6 atoms): 5 s each on 4 vCPUs (AMD EPYC).", "PBE0-D3(BJ) single points of the two unrelaxed fragments, in the DFT code (4 atoms): 6 s on 4 vCPUs (AMD EPYC)."]}